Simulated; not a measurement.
{"formula": "K3NpO4(OH)2·2H2O", "space_group": "P2_1/c", "property": "phonon spectrum", "method": {"name": "harmonic phonons by finite displacements in r²SCAN", "program": "The DFT code for the forces and phonopy 4.13 for the interpolation, with our own scripts for the force constants and sums", "known_error": "In our tests of r²SCAN on insulators without moments, the highest optical frequency at Γ, without any longitudinal shift, was typically 1.3% from the measured one (91 crystals) and the entropy at 298 K 1.2% (62), with nine in ten within about 6 and 4%, but one soft polar mode was 30% too low."}, "notes": ["The force constants are from frozen waves at 8 distinct wavevectors, on a superlattice that is at least 15 Å across.", "The LO–TO splitting is from Born charges and ε∞ found by perturbation theory with r²SCAN.", "The sums over the modes are given whether or not the crystal survives to each temperature, and leave out anharmonicity and thermal expansion.", "An instability between the calculated wavevectors could be missed, as could a weak one to a uniform strain.", "The Debye temperature is that of a Debye spectrum with the same mean frequency, and can lie far from the usual one, which rests on the sound waves.", "The dispersion's lines are in the reciprocal axes of the conventional cell, and run from Γ up to the wave that doubles the primitive cell. A point with * is interpolated, which is least sure for the lowest branches, and can make a real mode imaginary. At ζ = 0 the longitudinal modes have their shift for that direction. Only the lowest and the highest modes are listed, and … stands for the rest.", "Wavevectors q are in the reciprocal axes of the conventional cell.", "The vibrations are calculated without spin–orbit coupling, which can shift them with such heavy atoms.", "We haven't tested the vibrations of any compound of Np, Pu, Am or Cm against measurement.", "The remaining notes are on the crystal's structure and ground state.", "Where empty 5f levels set the gap, that in r²SCAN can be far narrower than a hybrid functional's, and we haven't tested it against measurement.", "With spin–orbit coupling a gap in r²SCAN is usually too narrow, so it needn't be nearer the real one than the gap without."], "values": {"has_imaginary_modes": false, "highest_frequency_cm-1": 3560, "optical_frequencies_at_gamma_cm-1": [47, 52, 67, 82, 85, 87, 95, 95, 107, 109, 109, 109, 120, 121, 126, 127, 130, 131, 136, 138, 139, 141, 142, 144, 150, 151, 153, 154, 157, 165, 166, 170, 179, 180, 184, 189, 193, 213, 215, 218, 220, 251, 255, 266, 267, 273, 288, 300, 300, 305, 309, 322, 329, 339, 343, 354, 354, 363, 366, 375, 381, 523, 545, 667, 670, 697, 712, 714, 717, 735, 736, 745, 752, 786, 802, 805, 808, 847, 858, 871, 878, 894, 899, 900, 905, 1034, 1037, 1044, 1051, 1656, 1658, 1741, 1743, 2988, 2993, 3012, 3018, 3327, 3332, 3338, 3340, 3538, 3540, 3540, 3560], "frequencies_at_zone_boundary_cm-1": {"q = (0, 1/2, 0)": [33, 33, 39, 39, 64, 64, 81, 81, 96, 96, 102, 102, 106, 106, 108, 108, 123, 123, 128, 128, 130, 130, 138, 138, 143, 143, 145, 145, 151, 151, 159, 159, 171, 171, 180, 180, 187, 187, 193, 193, 212, 212, 220, 220, 253, 253, 268, 268, 279, 279, 299, 299, 311, 311, 330, 330, 341, 341, 351, 351, 365, 365, 378, 378, 532, 532, 668, 668, 702, 702, 721, 721, 747, 747, 754, 754, 795, 795, 811, 811, 852, 852, 873, 873, 899, 899, 908, 908, 1035, 1035, 1053, 1053, 1657, 1657, 1742, 1742, 2991, 2991, 3018, 3018, 3330, 3330, 3341, 3341, 3539, 3539, 3559, 3559], "q = (1/2, 0, 0)": [35, 37, 56, 60, 60, 67, 70, 82, 86, 92, 93, 101, 102, 107, 109, 114, 120, 120, 127, 130, 134, 136, 137, 140, 141, 145, 147, 149, 151, 156, 157, 161, 164, 164, 166, 178, 193, 194, 195, 197, 213, 215, 216, 219, 233, 235, 272, 277, 287, 289, 302, 305, 305, 306, 324, 329, 336, 344, 354, 362, 377, 378, 378, 385, 526, 543, 672, 688, 701, 706, 716, 728, 731, 743, 746, 754, 792, 795, 803, 805, 854, 868, 872, 880, 895, 899, 900, 906, 1034, 1037, 1048, 1050, 1657, 1660, 1741, 1743, 2989, 2995, 3025, 3035, 3328, 3332, 3339, 3380, 3539, 3540, 3540, 3560], "q = (1/2, 0, 1/2)": [43, 43, 46, 46, 67, 67, 79, 79, 81, 81, 99, 99, 101, 101, 120, 120, 123, 123, 132, 132, 137, 137, 142, 142, 143, 143, 147, 147, 153, 153, 154, 154, 169, 169, 175, 175, 179, 179, 198, 198, 214, 214, 224, 224, 256, 256, 263, 263, 280, 280, 300, 300, 308, 308, 328, 328, 341, 341, 350, 350, 367, 367, 384, 384, 532, 532, 684, 684, 704, 704, 728, 728, 740, 740, 755, 755, 793, 793, 805, 805, 853, 853, 874, 874, 899, 899, 902, 902, 1034, 1034, 1048, 1048, 1660, 1660, 1742, 1742, 2990, 2990, 3021, 3021, 3329, 3329, 3348, 3348, 3539, 3539, 3553, 3553], "q = (0, 0, 1/2)": [43, 43, 48, 48, 69, 69, 79, 79, 83, 83, 97, 97, 107, 107, 119, 119, 120, 120, 131, 131, 134, 134, 142, 142, 145, 145, 147, 147, 151, 151, 156, 156, 162, 162, 170, 170, 193, 193, 200, 200, 213, 213, 218, 218, 236, 236, 270, 270, 284, 284, 298, 298, 312, 312, 328, 328, 338, 338, 355, 355, 374, 374, 401, 401, 531, 531, 673, 673, 703, 703, 720, 720, 735, 735, 750, 750, 803, 803, 806, 806, 857, 857, 878, 878, 893, 893, 902, 902, 1035, 1035, 1049, 1049, 1657, 1657, 1742, 1742, 2988, 2988, 3048, 3048, 3327, 3327, 3344, 3344, 3539, 3539, 3552, 3552], "q = (1/2, 1/2, 1/2)": [47, 47, 62, 62, 64, 64, 76, 76, 78, 78, 96, 96, 107, 107, 116, 116, 123, 123, 127, 127, 133, 133, 140, 140, 141, 141, 148, 148, 156, 156, 161, 161, 164, 164, 172, 172, 184, 184, 204, 204, 210, 210, 223, 223, 255, 255, 266, 266, 278, 278, 304, 304, 305, 305, 330, 330, 339, 339, 354, 354, 365, 365, 382, 382, 533, 533, 679, 679, 702, 702, 713, 713, 749, 749, 759, 759, 794, 794, 806, 806, 852, 852, 875, 875, 899, 899, 904, 904, 1035, 1035, 1049, 1049, 1659, 1659, 1742, 1742, 2991, 2991, 3020, 3020, 3330, 3330, 3343, 3343, 3541, 3541, 3552, 3552], "q = (1/2, 1/2, 0)": [48, 48, 53, 53, 64, 64, 79, 79, 90, 90, 96, 96, 99, 99, 118, 118, 122, 122, 125, 125, 131, 131, 135, 135, 140, 140, 146, 146, 154, 154, 164, 164, 165, 165, 170, 170, 193, 193, 201, 201, 211, 211, 219, 219, 234, 234, 280, 280, 281, 281, 302, 302, 310, 310, 330, 330, 335, 335, 355, 355, 376, 376, 383, 383, 535, 535, 680, 680, 701, 701, 716, 716, 745, 745, 756, 756, 792, 792, 805, 805, 856, 856, 875, 875, 897, 897, 906, 906, 1035, 1035, 1051, 1051, 1658, 1658, 1741, 1741, 2992, 2992, 3027, 3027, 3330, 3330, 3350, 3350, 3539, 3539, 3555, 3555], "q = (0, 1/2, 1/2)": [49, 49, 57, 57, 72, 72, 79, 79, 89, 89, 91, 91, 102, 102, 114, 114, 117, 117, 125, 125, 134, 134, 140, 140, 142, 142, 153, 153, 153, 153, 155, 155, 164, 164, 174, 174, 198, 198, 201, 201, 210, 210, 218, 218, 236, 236, 274, 274, 280, 280, 305, 305, 305, 305, 329, 329, 339, 339, 355, 355, 384, 384, 385, 385, 530, 530, 669, 669, 701, 701, 720, 720, 742, 742, 752, 752, 802, 802, 805, 805, 855, 855, 881, 881, 892, 892, 904, 904, 1035, 1035, 1052, 1052, 1657, 1657, 1742, 1742, 2988, 2988, 3044, 3044, 3327, 3327, 3344, 3344, 3540, 3540, 3552, 3552]}, "dispersion_cm-1": {"(ζ, 0, 0)": {"ζ = 0": [0, 0, 0, 47, 52, 67, 82, 85, 90, 95, 99, 109, 109, 109, 109, 120, 121, 126, "…", 3381, 3538, 3540, 3541, 3560], "ζ = 1/4*": [23, 24, 44, 49, 56, 65, 77, 86, 88, 93, 93, 104, 105, 108, 114, "…", 3380, 3538, 3540, 3540, 3560], "ζ = 1/2": [35, 37, 56, 60, 60, 67, 70, 82, 86, 92, 93, 101, 102, 107, 109, "…", 3380, 3539, 3539, 3540, 3560]}, "(0, ζ, 0)": {"ζ = 0": [0, 0, 0, 47, 52, 67, 85, 85, 87, 95, 96, 107, 109, 109, 110, 120, 121, "…", 3343, 3538, 3541, 3558, 3560], "ζ = 1/4*": [17, 20, 37, 45, 49, 68, 79, 85, 93, 95, 96, 105, 106, 108, 111, "…", 3342, 3539, 3540, 3558, 3559], "ζ = 1/2": [33, 33, 39, 39, 64, 64, 81, 81, 96, 96, 102, 102, 106, 106, 108, 108, 123, 123, 128, 128, 130, 130, 138, 138, 143, 143, 145, 145, 151, 151, "…", 3018, 3018, 3330, 3330, 3341, 3341, 3539, 3539, 3559, 3559]}, "(0, 0, ζ)": {"ζ = 0": [0, 0, 0, 47, 52, 68, 82, 85, 88, 95, 96, 109, 109, 109, 114, 120, 121, "…", 3344, 3538, 3540, 3547, 3560], "ζ = 1/4*": [23, 26, 47, 51, 62, 63, 77, 85, 85, 88, 92, 102, 108, 109, 115, "…", 3345, 3539, 3540, 3548, 3557], "ζ = 1/2": [43, 43, 47, 47, 69, 69, 79, 79, 83, 83, 97, 97, 107, 107, 119, 119, 120, 120, 131, 131, 134, 134, 142, 142, 145, 145, 147, 147, 151, 151, "…", 3048, 3048, 3327, 3327, 3344, 3344, 3539, 3539, 3552, 3552]}}, "density_of_states": {"bin_width_cm-1": 200, "percent_of_modes": [36, 23, 2, 11, 10, 4, 0, 0, 4, 0, 0, 0, 0, 0, 2, 2, 4, 4]}, "mean_frequency_cm-1": 753, "mean_frequency_by_element_cm-1": {"K": 126, "Np": 160, "O": 364, "H": 1683}, "debye_temperature_of_the_mean_frequency_K": 1444, "widest_gap_cm-1": 1244, "branch_groups": [{"branches": 44, "range_cm-1": [0, 224], "kinetic_energy_percent": {"O": 47, "K": 40, "Np": 11}}, {"branches": 2, "range_cm-1": [233, 256], "kinetic_energy_percent": {"O": 90}}, {"branches": 8, "range_cm-1": [263, 316], "kinetic_energy_percent": {"O": 90}}, {"branches": 10, "range_cm-1": [322, 420], "kinetic_energy_percent": {"O": 92}}, {"branches": 2, "range_cm-1": [523, 545], "kinetic_energy_percent": {"O": 97}}, {"branches": 10, "range_cm-1": [667, 770], "kinetic_energy_percent": {"O": 53, "H": 42}}, {"branches": 4, "range_cm-1": [786, 832], "kinetic_energy_percent": {"H": 91}}, {"branches": 4, "range_cm-1": [847, 881], "kinetic_energy_percent": {"H": 95}}, {"branches": 4, "range_cm-1": [892, 913], "kinetic_energy_percent": {"H": 96}}, {"branches": 2, "range_cm-1": [1034, 1037], "kinetic_energy_percent": {"H": 96}}, {"branches": 2, "range_cm-1": [1044, 1060], "kinetic_energy_percent": {"H": 96}}, {"branches": 2, "range_cm-1": [1656, 1660], "kinetic_energy_percent": {"H": 94}}, {"branches": 2, "range_cm-1": [1741, 1743], "kinetic_energy_percent": {"H": 95}}, {"branches": 2, "range_cm-1": [2987, 2995], "kinetic_energy_percent": {"H": 93}}, {"branches": 2, "range_cm-1": [3012, 3070], "kinetic_energy_percent": {"H": 94}}, {"branches": 4, "range_cm-1": [3327, 3381], "kinetic_energy_percent": {"H": 94}}, {"branches": 4, "range_cm-1": [3538, 3560], "kinetic_energy_percent": {"H": 94}}], "zero_point_energy_meV_per_atom": 140.0, "vibrational_free_energy_meV_per_atom": {"50 K": 140, "100 K": 137, "200 K": 127, "298 K": 110, "600 K": 27, "1000 K": -129}, "vibrational_entropy_J_per_K_mol_atoms": {"50 K": 2.1, "100 K": 6.3, "200 K": 13.9, "298 K": 19.6, "600 K": 32.1, "1000 K": 42.6}, "isochoric_heat_capacity_J_per_K_mol_atoms": {"50 K": 3.9, "100 K": 8.5, "200 K": 13.1, "298 K": 15.7, "600 K": 19.6, "1000 K": 21.6}, "isochoric_specific_heat_at_298_K_J_per_g_K": 0.58, "mean_on_site_force_constant_N_per_m": {"K": 42, "Np": 895, "O": 299, "H": 245}, "rms_displacement_along_one_axis_at_298_K_Å": {"K": 0.14, "Np": 0.097, "O": 0.137, "H": 0.171}, "rms_displacement_along_one_axis_at_0_K_Å": {"K": 0.063, "Np": 0.032, "O": 0.071, "H": 0.132}, "rms_displacement_by_axis_at_298_K_Å": {"K": {"a": 0.145, "b": 0.139, "c": 0.131}, "Np": {"a": 0.103, "b": 0.094, "c": 0.096}, "O": {"a": 0.134, "b": 0.144, "c": 0.132}, "H": {"a": 0.171, "b": 0.174, "c": 0.177}}}, "structure": {"cell": {"a": 7.8, "b": 8.35, "c": 7.712, "beta": 119.4}, "sites": [["K", "2a", 0, 0, 0], ["K", "4e", 0.4133, 0.1943, 0.4595], ["Np", "2c", 0, 0, 0.5], ["O", "4e", 0.1347, 0.1954, 0.5793], ["O", "4e", 0.1714, 0.5657, 0.903], ["O", "4e", 0.224, 0.6048, 0.3206], ["O", "4e", 0.4467, 0.5025, 0.6879], ["H", "4e", 0.1916, 0.7155, 0.3328], ["H", "4e", 0.3634, 0.5406, 0.5479], ["H", "4e", 0.4306, 0.5378, 0.3032]], "relaxed_in": "r²SCAN", "starting_structure": "a calculated one from the Materials Project"}, "ground_state": {"method": "r²SCAN", "program": "dft", "energy_above_hull_meV_per_atom": 0, "magnetic_order": "none"}, "notes_on_the_results": {"notes": ["The optical frequencies at Γ are without the shift of the longitudinal modes, which takes none above the highest.", "The zone's boundary is listed only where a wave doubles the cell. The softest mode there has 51% of its kinetic energy on Np, 26% on O and 22% on K, and moves the atoms mostly along c."]}, "run_times": {"this_property": ["r²SCAN single point, 254 runs: from 20 s (36 atoms, 4×4×4 k-mesh) to 2.5 min (72 atoms, 32 k-points) on 16 vCPUs (AMD EPYC), summing to 6.7 h.", "r²SCAN DFPT permittivity and Born charges with their ground state (36 atoms, 32 k-points, 32-point k-mesh for the field's response in a reduced basis): 4.2 min on 16 vCPUs (AMD EPYC).", "phonopy, phonon spectrum and thermal properties from given force constants (36 atoms): 16 s on 4 vCPUs (AMD EPYC).", "phonopy, phonon density of states from given force constants (36 atoms): 6 s on 4 vCPUs (AMD EPYC).", "phonopy, phonon dispersion from given force constants (36 atoms): 3 s on 4 vCPUs (AMD EPYC).", "Together these used 108 vCPU-hours."]}}